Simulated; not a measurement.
{"series": "A metal's adatom takes a ligand from the terrace and desorbs (the metal and its face: Al on Al(111); the element that it takes: H; its other ligands, which are O atoms: 0; the atoms of that element on the cell's terrace: 4)", "what_changes": "the atoms of that element that it already has", "about": "These values are gathered from the members' own records, and the series may have further members that aren't given here. A pair of members is compared in the methods that have both. The methods disagree on it if two put it in opposite orders, each by more than any stated margin, and it's otherwise too close to tell if one is within that margin. Signs are counted likewise. A percentage is null where the mean size is within the margin. Agreement between methods doesn't show that they're right.", "quantities": [{"quantity": "the barrier to the ligand's uptake, from the lowest earlier minimum, in eV", "methods_and_checks": ["Plane-wave PAW DFT on slabs in the DFT code, with no zero-point terms. A learned potential proposed the structures, r²SCAN+rVV10 converged them, and any other method is a single point on those. This sort of step hasn't been checked against measurements. In a related check of 14 measured bonds of H, O, Cl and I atoms to metals, r²SCAN+rVV10 overbound by a mean 12% (28% in the four with a halogen), where RPBE erred by 5%. RPBE has no dispersion term, so can put a state that dispersion binds, as it does a large adsorbed molecule, far too high. The methods' agreement is therefore also counted without it. Each member's path starts from just one arrangement. So a difference of several tenths of an eV, or as much as a barrier itself, may only reflect the side from which the ligand comes, or a missed path."], "agreement": {"margin": 0.03, "all methods but RPBE": {"on_each_pair's_order": {"agree": 1, "disagree": 0}}, "all methods": {"on_each_pair's_order": {"agree": 1, "disagree": 0}}, "rev-vdW-DF2 against r²SCAN+rVV10": {"on_each_pair's_order": {"agree": 1, "disagree": 0}, "mean_difference": 0.0, "mean_absolute_difference_as_percent_of_the_mean_size": 0.0}, "RPBE against r²SCAN+rVV10": {"on_each_pair's_order": {"agree": 1, "disagree": 0}, "mean_difference": 0.035, "mean_absolute_difference_as_percent_of_the_mean_size": 17.0}}}, {"quantity": "the reaction energy of the ligand's uptake, to the lowest adsorbed product found, in eV"}, {"quantity": "the desorption energy of the lowest adsorbed product found, in eV"}, {"quantity": "the reaction energy, to the product in the gas, in eV", "methods_and_checks": ["Plane-wave PAW DFT on slabs in the DFT code, with no zero-point terms. A learned potential proposed the structures, r²SCAN+rVV10 converged them, and any other method is a single point on those. This sort of step hasn't been checked against measurements. In a related check of 14 measured bonds of H, O, Cl and I atoms to metals, r²SCAN+rVV10 overbound by a mean 12% (28% in the four with a halogen), where RPBE erred by 5%. RPBE has no dispersion term, so can put a state that dispersion binds, as it does a large adsorbed molecule, far too high. The methods' agreement is therefore also counted without it."], "agreement": {"margin": 0.03, "all methods but RPBE": {"on_each_pair's_order": {"agree": 1, "disagree": 0}}, "all methods": {"on_each_pair's_order": {"agree": 1, "disagree": 0}}, "rev-vdW-DF2 against r²SCAN+rVV10": {"on_each_pair's_order": {"agree": 1, "disagree": 0}, "mean_difference": -0.1, "mean_absolute_difference_as_percent_of_the_mean_size": 6.7}, "RPBE against r²SCAN+rVV10": {"on_each_pair's_order": {"agree": 1, "disagree": 0}, "mean_difference": -0.51, "mean_absolute_difference_as_percent_of_the_mean_size": 34.1}}}]}